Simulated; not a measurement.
{"formula": "Ti2AlC", "space_group": "P6_3/mmc", "property": "sound speeds, the Debye temperature, and rough estimates of the thermal conductivity", "method": {"name": "Christoffel's equation for sound, starting from the crystal as relaxed in BEEF-vdW", "program": "VASP 6.6.1", "run_in": "BEEF-vdW", "by_quantity": ["Debye temperature, longitudinal speed of sound, transverse speed of sound: BEEF-vdW, from the elastic constants"], "in_general": "The elastic constants, from strained cells in the ground state's own method, give the speeds and the Debye temperature. Cahill's model gives the conductivity of a glass, and Slack's formula a rough one for the crystal, with no scattering calculated and the anharmonicity guessed from Poisson's ratio. In our test on 51 measured crystals, with r²SCAN's elastic constants, Slack's was typically off by a factor of 2.6, either way. The ground state's own program gives the stresses. Our own scripts fit the elastic constants to them, and apply the published formulas."}, "values": {"longitudinal_sound_speed_of_a_polycrystal_in_km/s": 8.55, "shear_sound_speed_of_a_polycrystal_in_km/s": 5.36, "Debye_mean_of_the_sound_speeds_in_km/s": 5.9, "highest_sound_speed_in_any_direction_in_km/s": 8.7, "lowest_sound_speed_in_any_direction_in_km/s": 5.29, "acoustic_impedance_of_a_polycrystal_in_MRayl": 34.3, "Debye_temperature_from_the_elastic_constants_in_K": 730, "least_lattice_thermal_conductivity_at_300_K_by_Cahill's_model_in_W/(m_K)": 1.37, "lattice_thermal_conductivity_at_300_K_by_Slack's_formula_in_W/(m_K)": null}, "structure": {"cell": {"a": 3.063, "c": 13.72}, "sites": [["Ti", "4f", "1/3", "2/3", 0.5838], ["Al", "2c", "1/3", "2/3", 0.25], ["C", "2a", 0, 0, 0]], "relaxed_in": "BEEF-vdW", "starting_structure": "a calculated one from the Materials Project"}, "notes_on_the_results": {"notes": ["Sound, from the elastic constants by VASP's BEEF-vdW: in a polycrystal 8.55 km/s lengthwise and 5.36 in shear, from a bulk modulus of 140 GPa, a shear modulus of 115 GPa and a density of 4.02 g/cm³. Its acoustic impedance is 34.3 MRayl.", "The three waves' speeds in km/s are 8.70, 5.48 and 5.29 along a; 8.30, 5.29 and 5.29 along c. Over all directions they range from 5.29 to 8.70.", "Debye temperature: 730 K, from a mean speed of 5.90 km/s, which is over the single crystal's directions and weights the slowest waves most.", "Cahill's model gives 1.37 W/(m K) at 300 K for the conductivity that its lattice would have as a glass, which is roughly the least that it could have.", "In BEEF-vdW it is a metal, whose electrons carry and scatter heat, so Slack's estimate is left out."]}, "run_times": {"this_calculation": ["The learned potential PET-OMat, finite-difference Hessian to precondition DFT's relaxation, 4 runs (8 atoms): 6 to 7 s each on 4 vCPUs (AMD EPYC), summing to 26 s.", "VASP, BEEF-vdW relaxation in a fixed cell for the elastic constants, 4 runs (8 atoms, 2,420 k-points): from 5.6 min (2 steps) to 34 min (3 steps) on 16 vCPUs (AMD EPYC), summing to 63 min.", "Together these used 17 vCPU-hours."]}}